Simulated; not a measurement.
{"formula": "B2O3", "space_group": "Cmc2_1", "property": "electronic permittivity and Born charges", "method": {"name": "HSE06 perturbation theory, with the ions held, on the structure from r²SCAN", "program": "dft", "known_error": "In our tests of HSE06 on 19 crystals without moments, the electronic permittivity was typically 2% from the measured one, and at worst 35% too low."}, "notes": ["The indices and the reflectance, at normal incidence, hold well below the gap and above the vibrations, and the polarisability is by Clausius and Mossotti's relation. A single permittivity is a mean over directions, and the single index and the reflectance follow from the mean electronic permittivity. The principal indices are listed lowest first, and the birefringence is their spread.", "Tensors have x along a and y in the plane of a and b, and a Born tensor is that of the atom at its site's listed position, with a row for each direction of the field. An element's sites are numbered in the structure's order.", "The structure's stability wasn't tested in HSE06.", "The remaining notes are on the crystal's structure and ground state.", "The measured crystal that matches it was made under high pressure, and may be only metastable at normal pressure.", "A real form can lie above another if it is made at high pressure or temperature. DFT can also misrank two forms, as r²SCAN puts rutile above anatase, and hcp Co above bcc.", "The gap in r²SCAN is typically 20 to 30% too narrow, by our tests."], "caution": "The crystal's structure or ground state is in some doubt; see the notes after the results.", "values": {"electronic_permittivity": 2.86, "refractive_index": 1.69, "principal_refractive_indices": [1.676, 1.689, 1.706], "birefringence": 0.03, "reflectance_below_the_gap": 0.066, "electronic_polarisability_Å3_per_formula_unit": 3.4, "electronic_permittivity_tensor": [[2.91, 0, 0], [0, 2.81, 0], [0, 0, 2.85]], "born_charges_e": [{"site": "B", "mean": 2.61, "tensor": [[2.86, -0.18, 0.1], [0.14, 2.45, -0.05], [-0.07, -0.02, 2.51]]}, {"site": "O1", "mean": -1.73, "tensor": [[-2.95, 0, 0], [0, -1.12, 0.04], [0, 0.02, -1.11]]}, {"site": "O2", "mean": -1.75, "tensor": [[-1.39, -0.5, -0.37], [-0.53, -1.88, 0.1], [-0.26, 0.16, -1.96]]}]}, "measured": ["Measured on B2O3 (amorphous): refractive index 1.465 (at 546.1 nm, 293 K).", "Measured on B2O3 (amorphous): refractive index 1.45.", "Measured on B2O3 (amorphous): refractive index 1.459 (glass).", "Measured on B2O3 (hexagonal, P3121): size of the birefringence 0.033."], "structure": {"cell": {"a": 7.809, "b": 4.617, "c": 4.132}, "sites": [["B", "8b", 0.1651, 0.1591, 0], ["O", "4a", 0, 0.2453, 0.9325], ["O", "8b", 0.2091, 0.1304, 0.3505]], "relaxed_in": "r²SCAN", "starting_structure": "a measured one from the Crystallography Open Database"}, "ground_state": {"method": "r²SCAN", "program": "dft", "energy_above_hull_meV_per_atom": 11, "magnetic_order": "none"}, "notes_on_the_results": {"notes": ["The remaining notes are on the crystal's structure and ground state.", "The crystal lies 11 meV per atom above another structure of this formula, a measured one (COD 1510796) in space group P3_121."]}, "run_times": {"this_property": ["HSE06 single point (10 atoms, 36 k-points): 7 s on 16 vCPUs (AMD EPYC).", "HSE06 DFPT permittivity and Born charges with their ground state (10 atoms, 36 k-points, 96-point k-mesh for the field's response in a reduced basis, 384-point k-mesh for the sum of the electric susceptibility, 3×3×3 k-mesh for the exact exchange in that response): 7.7 min on 16 vCPUs (AMD EPYC).", "Together these used 2.1 vCPU-hours."]}}